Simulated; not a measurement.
{"formula": "Zr5Ge1.5Ga1.5", "space_group": "P6_3/mcm", "property": "random alloy", "of": {"alloy": "Zr5(Ge1-xGax)3", "x": 0.5}, "method": {"name": "r²SCAN on a special quasirandom cell of 64 atoms, at 0 K and without the entropy of mixing", "program": "The DFT code, and icet 4.0 for the arrangement", "known_error": "We have no test on such alloys, and in our tests on eight alloys of two metals, the mixing energy missed the measured or fitted one by 17 meV per atom on average, and by 48 in Cu–Au."}, "values": {"mixing_energy_meV_per_atom": -16.6, "interaction_parameter_eV_per_shared_site": -0.177, "formation_energy_eV_per_atom": -0.744, "net_spin_moment_μB_per_atom": 0.0, "density_g_per_cm3": 6.91, "volume_Å3_per_atom": 20.11, "volume_above_vegards_law_percent": -0.2}, "structure": {"cell": {"a": 8.093, "c": 5.672}, "sites": [["Zr", "4d", "1/3", "2/3", 0], ["Zr", "6g", 0.2474, 0, 0.25], [{"Ge": 0.5, "Ga": 0.5}, "6g", 0.6119, 0, 0.25]], "relaxed_in": "r²SCAN", "starting_structure": "one between the relaxed Zr5Ge3 and Zr5Ga3, both begun in the structure of Zr5Ge3, which is a calculated one from the Materials Project"}, "ground_state": {"method": "r²SCAN", "program": "dft", "energy_above_hull_meV_per_atom": 0}, "notes_on_the_results": {"notes": ["Among measured and predicted phases the hull is of Zr2Ge (I4/mcm), Zr4GaGe (I422) and ZrGa (I4_1/amd), and lies 11 meV per atom below the end members in this structure, from which the mixing energy is taken. The alloy lies below that hull.", "The mixing energy takes the end members on the cell's own k-points, and would be −16.7 meV per atom with them on their usual meshes. In our tests on small cells of metals, the k-points left errors of up to 4 meV per atom in the mixing energy.", "The cell's spins were started in the ferromagnetic order that was found for Zr5Ga3. No other start was tried, so a lower state may exist, and a real alloy's spins may be disordered. The mixing energy is taken from each end member's own lowest state, which for Zr5Ge3 has no moments.", "The structure is the supercell's average, in Zr5Ge3's symmetry, and the atoms lie up to 0.04 Å from its sites. A learned potential took the relaxation's first steps, and DFT finished it.", "The formation energy is relative to ω-Zr (lower in r²SCAN than its usual form), diamond Ge and α-Ga."]}, "run_times": {"this_property": ["r²SCAN single point, 5 runs (16 atoms): from 8 s (36 k-points, spin-polarised) to 68 s (324 k-points) on 4 vCPUs, summing to 2.5 min.", "r²SCAN relaxation, 2 runs (16 atoms): 28 s (175 k-points, 5 steps) and 57 s (324 k-points, 3 steps) on 4 vCPUs (Intel Xeon).", "r²SCAN single point with band energies (16 atoms, 175 k-points, bands at 78 k-points): 25 s on 4 vCPUs (AMD EPYC 9R45).", "The learned potential PET-MAD, first guess at the structure, which DFT may not use (16 atoms): 10 s on 4 vCPUs (AMD EPYC).", "r²SCAN single point, 10 runs (16 atoms): from 16 s (150 k-points, light settings) to 91 s (150 k-points, spin-polarised, light settings) on 4 vCPUs, summing to 7.1 min.", "r²SCAN single point, 23 runs (spin-polarised): from 12 s (16 atoms, 6×6×6 k-mesh, light settings) to 27 min (64 atoms, 75 k-points) on 16 vCPUs (Intel Xeon), summing to 50 min.", "r²SCAN relaxation, 4 runs: from 17 s (16 atoms, 175 k-points, 5 steps) to 59 min (64 atoms, 40 k-points, spin-polarised, 4 steps) on 16 vCPUs (Intel Xeon), summing to 61 min.", "r²SCAN single point with band energies (16 atoms, 324 k-points, bands at 78 k-points, spin-polarised): 65 s on 16 vCPUs (Intel Xeon).", "The learned potential PET-OMat, relaxations of the shaken end members, with the choice of their supercell (64 atoms): 15 s on 4 vCPUs (AMD EPYC).", "icet and the learned potential PET-OMat, search for a special quasirandom structure, and its relaxation to start DFT from (64 atoms): 13 s on 4 vCPUs (AMD EPYC).", "Together these used 31 vCPU-hours.", "Its runs, timed or not, include those on its pure end members."]}}